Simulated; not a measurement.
{"formula": "Ag2Zn3F8", "space_group": "C2/m", "property": "point defect", "of": {"defect": "interstitial H"}, "method": {"name": "r²SCAN supercell at one k-point, searched from several starting structures in PBEsol, relaxed in VASP, given its energies by single points in our DFT code, corrected for its size, and set against HSE06's band edges", "program": "VASP 6.6.1 for the supercells' structures, with our DFT code for their energies, our DFT code for the band edges and the permittivity, and pydefect 0.10.1 for the correction", "known_error": "Hydrogen's levels were 0.07 eV from measured ones on average in eight semiconductors, though in wide gaps it came out deep where a shallow state is also seen; formation energies were 0.5 eV off for Schottky and Frenkel pairs, nearly all in halides, and a like calculation of neutral oxygen vacancies was 0.8 eV off. All those tests but the oxygen vacancies' had VASP's energies for the supercells, and not our DFT code's. The cells weren't relaxed again in our DFT code, which would usually change the energies only slightly. A capture's relaxation and emission peak are more sensitive to that."}, "notes": ["Charges from +1 to −1 were calculated, in a supercell of 78 atoms whose images lie 10.6 Å apart. There, at one mean-value k-point, away from Γ, VASP relaxed twelve defect structures with PBEsol, and then, with r²SCAN, the best at each charge that the defect held. A relaxation stops, often at its first step in the second functional, once it is predicted to gain under 4 meV more in the first or 8 meV in the second, and that gain is counted. One that runs out of steps may have up to 50 meV left. The size correction (after Kumagai and Oba) uses a static permittivity of 6.9 to 8.3 by axis.", "Only its likeliest places were calculated, so a lower one may have been missed. Only the nearest neighbours are listed, so longer bonds may be left out. HSE06 often makes so wide a gap too narrow, by a few tenths of an eV or, in the widest, by over 2 eV, so levels may lie further from one edge or both than is given, and one just inside the true gap may be missed. The edges' error also passes into the formation energies of charged states, and of those with a shallow or localised carrier.", "The remaining notes are on the crystal's structure and ground state.", "r²SCAN puts Cu's and Ag's filled d levels too high, so such a compound's gap is typically 1 to 2 eV too narrow, and can close."], "values": {"host_band_gap_eV": 3.6, "stable_charges": [1, -1], "transition_levels": [{"charges": "+1/-1", "above_valence_band_eV": 2.99, "below_conduction_band_eV": 0.61}], "formation_energy_with_fermi_level_at_valence_band_top_eV": {"+1": -0.85, "0": 2.49, "-1": 5.12}, "formation_energy_with_fermi_level_in_mid_gap_eV": 0.95, "growth_for_these_energies": {"favours_the_defect": "most", "chemical_potentials_from_elements_at_0_K_eV": {"H": -1.21}, "in_equilibrium_with": ["the phases into which the crystal would decompose, in its place", "solid ZnF₂ from the Materials Project", "solid AgZnF₃ (structure by analogy)", "solid Ag₂F from the Materials Project", "solid AgHF₂ (structure by analogy)"]}, "capture_of_a_carrier": {"charge_before": -1, "captures": "hole", "zero_phonon_line_eV": 2.63, "relaxation_energy_eV": null, "mean_phonon_energy_meV": null, "huang_rhys_factor": null, "classical_barrier_to_nonradiative_capture_eV": null, "emission_peak_if_radiative_eV": null, "emission_width_at_300_K_eV": null}}, "structure": {"cell": {"a": 10.942, "b": 6.244, "c": 5.277, "beta": 92.03}, "sites": [["Ag", "4i", 0.2786, 0, 0.9839], ["Zn", "2a", 0, 0, 0], ["Zn", "4h", 0, 0.2585, 0.5], ["F", "4i", 0.0974, 0, 0.6749], ["F", "4i", 0.3969, 0, 0.3633], ["F", "8j", 0.0988, 0.223, 0.1886]], "relaxed_in": "r²SCAN", "starting_structure": "a calculated one from the Alexandria database"}, "ground_state": {"method": "r²SCAN", "program": "our DFT code", "energy_above_hull_meV_per_atom": 57, "magnetic_order": "none"}, "notes_on_the_results": {"notes": ["Aligned by the mean electrostatic potential, HSE06's valence-band top lies 1.08 eV below r²SCAN's, and its conduction-band bottom 0.55 eV above r²SCAN's, whose gap is 1.97 eV with the supercell's settings. Unless it is said below, a deep level stays put while those edges move, so its depth changes by that edge's shift.", "The formation energies and levels are from single points in our DFT code with r²SCAN, at the same k-point, on the structures that VASP relaxed: the perfect cell's and the defect's at charges of +1, 0 and −1. The elements' energies are our DFT code's too, as the chemical potentials are. The structures, the spins, the orbitals that decide which states count and the relaxation that follows a capture are VASP's. So are r²SCAN's own gap and band edges above, and the energy by which the perfect crystal traps a carrier, which therefore compares only roughly with the energies here.", "The level (+1/−1) takes more than one electron at once (negative U), and there the charge 0 lies 0.36 eV higher.", "At a charge of +1, it has 2 F at 1.10 to 1.23 Å, and one F atom has moved 0.8 Å towards it. At a charge of −1, it has 2 Ag at 1.75 Å, and one F atom has moved 1.0 Å away from it.", "These energies put the crystal 57 meV per atom above its competing phases of other formulas, so it is taken as level with them, which narrows the chemical potentials' range or fixes them. From H₂ gas at 1000 K and 1 bar, whatever else that would form, H⁺ costs −1.36 eV with the Fermi level at the valence-band top.", "At a charge of −1 the defect can capture a hole from the valence-band top, which frees 2.63 eV. The energy that the atoms then give to phonons is uncertain, since before they move the captured carrier may lie partly in a band, so it isn't given, and nor is what follows from it. Any error in HSE06's gap passes into these energies. This capture is at the level (0/−1), 2.63 eV above the valence-band top and 0.97 eV below the conduction-band bottom. That isn't among the levels above, since the state at a charge of 0 misses being stable by 0.36 eV where it comes nearest. In that state, with one unpaired electron and 62% of the atoms' spin on two Ag, it has 2 Ag at 1.63 to 1.74 Å, and one F atom has moved 0.7 Å away from it. The hole is taken from its band's edge, though by this method it first traps itself in this crystal, by 1.35 eV, which would lower the zero-phonon line by as much.", "F₂ and H₂ are taken as no richer than at 1000 K and 1 bar, and all else is at 0 K. Steam and hydrogen's other gaseous compounds are counted only as solids at 0 K, so in a crystal that hydrogen reduces easily the true formation energy is higher. With the Fermi level less than 0.85 eV above the valence-band top its energy is below zero, so it would form until it had pushed the Fermi level back. No growth is in equilibrium with so unstable a crystal. Its own atoms' chemical potentials are on average 0.06 eV higher than those that are used, and one element's may be many times that, which would shift the formation energies, but not the levels."]}, "run_times": {"this_property": ["Our DFT code, r²SCAN single point (13 atoms, 50 k-points): 7 s on 4 vCPUs (Intel Xeon).", "Our DFT code, HSE06 single point (13 atoms, 50 k-points): 31 s on 16 vCPUs (AMD EPYC).", "Our DFT code, r²SCAN single point with band energies (13 atoms, 135 k-points, bands at 4 k-points): 11 s on 4 vCPUs (Intel Xeon).", "Our DFT code, r²SCAN DFPT Γ-point phonons, permittivity and Born charges with their ground state (13 atoms, 90 k-points, further k-points of its own for the field's response): 63 s on 16 vCPUs (Intel Xeon).", "pydefect, finite-size charge corrections, 13 runs: 2 to 4 s each on 4 vCPUs, summing to 29 s.", "Our DFT code, r²SCAN single point, 4 runs (1 k-point): from 32 s (79 atoms, charged cell) to 62 s (79 atoms, spin-polarised) on 4 vCPUs (Intel Xeon), summing to 3.0 min.", "Its runs, timed or not, include those on the perfect crystal, and any on an element, but not those behind its hull of competing phases."]}}